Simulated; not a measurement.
{"formula": "TaNbPd2", "space_group": "Pmmm", "property": "relaxed structure and formation energy", "method": {"name": "r²SCAN", "program": "dft", "known_error": "On alloys and other crystals with few anions or none in our tests, it missed measured formation enthalpies by 0.05 eV per atom and volumes by 1.5% on average. Its competing phases and elements may have used any of our builds. Put on one zero, their energies agreed within 0.13 meV per atom in nine of ten, but about one magnetic run in fifty ended in another state."}, "notes": ["A learned potential took the relaxation's first steps, and DFT finished it. No distortion of lower symmetry was looked for, except any that an order of spins or orbitals brings, so the crystal may be unstable against one.", "The values with spin–orbit coupling rest on a further run, with no atom moved. All the others leave it out.", "The hull is built from a list of measured and predicted phases of these elements, in the same method. Most of those were relaxed by a learned potential and then loosely by DFT, which in a few left the potential's cell as it was.", "In our tests the cohesive energies of 22 transition metals missed by 0.4 eV per atom on average, and a compound carries its elements' errors in proportion.", "The states at the Fermi level are averaged over about 0.1 eV.", "The formation energy is relative to bcc Ta, bcc Nb and fcc Pd (ferromagnetic in r²SCAN, unlike the real metal; the moments lower that metal by about 10 meV per Pd atom).", "Our list of phases has no other structure of this formula, so none was compared."], "values": {"formation_energy_eV_per_atom": -0.292, "energy_above_hull_meV_per_atom": 65, "cohesive_energy_eV_per_atom": 5.94, "band_gap_eV": 0.0, "states_at_fermi_level_per_eV_per_atom": 0.77, "unenhanced_sommerfeld_coefficient_mJ_per_K2_per_mol_of_atoms": 1.81, "density_g_per_cm3": 12.57, "volume_Å3_per_atom": 16.07, "magnetic_order": "none", "formation_energy_with_spin_orbit_eV_per_atom": -0.29, "band_gap_with_spin_orbit_eV": 0.0, "states_at_fermi_level_with_spin_orbit_per_eV_per_atom": 0.77, "dimensions_of_bonding": 3, "is_polar": false, "nearest_neighbours_Å": {"Pd–Pd": 2.78, "Nb–Nb": 2.8, "Ta–Ta": 2.8}, "neighbours": {"Ta": "2 Ta at 2.80 Å, 2 Nb at 2.80 Å and 8 Pd at 2.85 Å [cuboctahedron]", "Nb": "2 Nb at 2.80 Å, 2 Ta at 2.80 Å and 8 Pd at 2.85 Å [cuboctahedron]", "Pd": "4 Pd (1 at 2.78, 2 at 2.80 and 1 at 2.81 Å), 4 Ta at 2.85 Å and 4 Nb at 2.85 Å [cuboctahedron]"}, "lowest_mixture_of_other_formulas": [{"formula": "TaPd", "space_group": "P4/nmm", "share_of_atoms": 0.5, "formation_energy_eV_per_atom": -0.374, "structure_is_from": "the Materials Project"}, {"formula": "NbPd2", "space_group": "Immm", "share_of_atoms": 0.25, "formation_energy_eV_per_atom": -0.436, "structure_is_from": "the Materials Project"}, {"formula": "Nb2Pd", "space_group": "Fmmm", "share_of_atoms": 0.25, "formation_energy_eV_per_atom": -0.244, "structure_is_from": "the Materials Project"}], "energy_above_that_mixture_meV_per_atom": 65}, "structure": {"cell": {"a": 2.798, "b": 4.105, "c": 5.597}, "sites": [["Ta", "1a", 0, 0, 0], ["Nb", "1c", 0, 0, 0.5], ["Pd", "2t", 0.5, 0.5, 0.2488]], "relaxed_in": "r²SCAN", "before_relaxation": {"source": "a calculated one from the Alexandria database", "space_group": "Pmmm", "cell": {"a": 2.816, "b": 4.129, "c": 5.656}, "sites": [["Ta", "1a", 0, 0, 0], ["Nb", "1c", 0, 0, 0.5], ["Pd", "2t", 0.5, 0.5, 0.2487]]}}, "notes_on_the_results": {"notes": ["No lower state came from starting with parallel or opposed spins."]}, "run_times": {"relaxation_and_ground_state": ["The learned potential PET-MAD, first guess at the structure, which DFT may not use (4 atoms): 10 s on 4 vCPUs (Intel Xeon).", "r²SCAN single point, 13 runs: from 6 s (4 atoms, 540 k-points, light settings) to 23 s (8 atoms, 270 k-points, spin-polarised, light settings) on 4 vCPUs (AMD EPYC), summing to 2.6 min.", "r²SCAN relaxation (4 atoms, 600 k-points, 5 steps): 11 s on 4 vCPUs (AMD EPYC).", "r²SCAN relaxation (4 atoms, 3,240 k-points, 5 steps): 15 s on 16 vCPUs (AMD EPYC).", "r²SCAN single point with band energies (4 atoms, 672 k-points, bands at 550 k-points): 12 s on 4 vCPUs (AMD EPYC).", "r²SCAN single point with density of states (4 atoms, 2,592 k-points): 28 s on 4 vCPUs (AMD EPYC).", "r²SCAN+SOC single point with density of states (4 atoms, 2,592 k-points): 28 s on 16 vCPUs (AMD EPYC).", "Together these used 26 vCPU-minutes."]}}